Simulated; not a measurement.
{"formula": "KSc(SeO4)2", "space_group": "C2/m", "property": "Bader charges", "method": {"name": "r²SCAN, with Bader's analysis of the density", "program": "our DFT code", "known_error": "In our tests on over 100 crystals, our DFT code's and VASP's mean charges of an element differed by 0.01 e in the median, and by about 0.3 e at most, in perchlorates, where our DFT code's match a calculation with all the electrons."}, "notes": ["Sites are numbered by element in the order of the structure's list, and are given only where an element's atoms differ by 0.05 e or more.", "A Bader charge is not an oxidation state: in a salt it's usually smaller, and in an alloy it also counts how the atoms share the space.", "Our own script averages the atoms' charges, and gives any maximum of the density on a bond between two like atoms of a non-metal or metalloid to those atoms.", "The remaining notes are on the crystal's structure and ground state.", "The gap in r²SCAN is typically 20 to 30% too narrow, by our tests."], "caution": "The crystal's structure or ground state is in some doubt; see the notes after the results.", "values": {"mean_charges_e": {"K": 0.91, "Sc": 2.21, "Se": 3.03, "O": -1.15}, "charges_of_unlike_sites_e": {"O1": -1.16, "O2": -1.08, "O3": -1.17}, "mean_basin_volumes_Å3": {"K": 20.7, "Sc": 8.4, "Se": 8.4, "O": 17.3}}, "structure": {"cell": {"a": 8.646, "b": 5.564, "c": 8.006, "beta": 94.36}, "sites": [["K", "2a", 0, 0, 0], ["Sc", "2c", 0, 0, 0.5], ["Se", "4i", 0.3714, 0, 0.7123], ["O", "4i", 0.2362, 0, 0.5562], ["O", "4i", 0.308, 0, 0.8965], ["O", "8j", 0.019, 0.2598, 0.3107]], "relaxed_in": "r²SCAN", "starting_structure": "a calculated one, made by putting other elements into a structure from the Materials Project or the Crystallography Open Database and relaxing it with the learned potential PET-OMat"}, "ground_state": {"method": "r²SCAN", "program": "our DFT code", "energy_above_hull_meV_per_atom": 0, "magnetic_order": "none"}, "notes_on_the_results": {"notes": ["The basins leave out 4% of the cell, where the density is under 0.001 electrons per bohr³.", "The remaining notes are on the crystal's structure and ground state.", "Learned potentials relaxed some other structures of this formula and put them higher, and DFT didn't calculate them, so one may still be lower."]}, "run_times": {"this_property": ["Our DFT code, r²SCAN single point with Bader charges (12 atoms, 243 k-points): 56 s on 4 vCPUs (Intel Xeon)."]}}